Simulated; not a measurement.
{"material": "amorphous La₀.₆Ca₀.₄O₁.₃ on GaN", "family": "amorphous insulators on GaN and silicon carbide", "design": {"channel": "GaN", "host": "La", "guest": "Ca", "share": 0.4, "nitrogen": 0}, "what": "one periodic stack of amorphous La₀.₆Ca₀.₄O₁.₃ and GaN(0001), with two interfaces", "formula": "Ca17Ga120La26H18N120O65", "method": "Quenched from the melt with the learned potential PET-MAD, and partly relaxed in r²SCAN with the channel's inner planes held. The barriers use this stack's line-up, HSE06 edges for the channel, and dielectric-dependent PBE0 edges for the vibrating glass. The channel is two mirrored halves, whose backs are capped with hydrogen and face each other across a gap.", "check_against_measurements": {"summary": "Barriers for holes were compared with 18 photoemission values from three groups, mostly of simple oxides on GaN. A change of insulator within one group's values was 0.63 eV off, against 1.03 eV for predicting no change, but among the metal oxides alone it was hardly better than predicting no change. Barriers for electrons failed the same check (1.6 eV off, no better than no change), and oxynitrides, the interface's own dipole and the other properties are unchecked.", "properties": {"barrier for holes": {"bar": "missed, with an error in a change of 0.63 eV, where 0.5 was allowed and predicting no change gives 1.03", "least_change_taken_as_resolved": "0.65 eV"}}, "failed": {"barrier for electrons": "an error in a change of 1.63 eV, against a bar of 0.50 and 1.60 for predicting no change"}}, "known_limit": "Against 12 measured cases on GaN and SiC, ten of this method's conduction edges were within about 0.8 eV, as often high as low. MgO's was about 3 eV too low, and that of an oxide of Al and Ti 1.5 eV too high. So a change in the barrier for electrons between insulators was no better than predicting none.", "caveats": ["By our own rule, a cell is partly crystallised if its cations' strongest Bragg peak is over half a perfect crystal's. Glassy ones have 0.15 to 0.4 of it, and some lie between.", "The hybrid's gaps of these glasses can miss those of real films by about 2 eV either way. Silica's is 9.9 eV against a measured 8.9 (Afanas'ev and Stesmans, 2000), and MgO's barriers on GaN are 2.3 eV for holes and 0.1 for electrons, against a measured 1.2 and 2.8 (Supardan and colleagues, 2019)."], "against_photoemission": "This very pair wasn't compared. In the check's La₂O₃ on GaN, the barrier for holes is 0.97 eV below one group's measured value. This design may miss by another amount.", "quench_ps": 13.8, "partly_crystallised": false, "strongest_bragg_peak_of_the_cations": 0.398, "barriers_ev": {"electrons": 1.403, "holes": 0.426}, "r2scan_gap_at_one_k_point_ev": 1.772, "largest_force_left_ev_angstrom": 0.103, "structure_from_learned_potential": {"lattice_angstrom": [[9.567, 5.524, 0.0], [-9.567, 5.524, 0.0], [0.0, 0.0, 49.226]], "sites_fractional": [["Ga", 0.0081, 0.4938, 0.5728], ["Ga", 0.1655, 0.8329, 0.5601], ["Ga", 0.9979, 0.0007, 0.5721], ["Ga", 0.1731, 0.3267, 0.5725], ["Ga", 0.3399, 0.6648, 0.5714], ["Ga", 0.3373, 0.1634, 0.5711], ["Ga", 0.5036, 0.4996, 0.5615], ["Ga", 0.673, 0.8238, 0.5707], ["Ga", 0.4964, 0.9871, 0.5694], ["Ga", 0.667, 0.3309, 0.5698], ["Ga", 0.8463, 0.6605, 0.5724], ["Ga", 0.824, 0.1635, 0.5714], ["N", 0.1707, 0.6655, 0.5575], ["N", 0.3353, 0.9982, 0.5557], ["N", 0.1688, 0.16, 0.5577], ["N", 0.3337, 0.4974, 0.5567], ["N", 0.5056, 0.8252, 0.5567], ["N", 0.4992, 0.3297, 0.5561], ["N", 0.6783, 0.6596, 0.5561], ["N", 0.8323, 0.9988, 0.558], ["N", 0.6579, 0.1606, 0.5564], ["N", 0.8409, 0.4937, 0.5576], ["N", 0.998, 0.8344, 0.5567], ["N", 0.0036, 0.3261, 0.5588], ["Ga", 0.1667, 0.6632, 0.5167], ["Ga", 0.3363, 0.0026, 0.5159], ["Ga", 0.1666, 0.1657, 0.5181], ["Ga", 0.3308, 0.4992, 0.5166], ["Ga", 0.501, 0.8322, 0.5174], ["Ga", 0.5001, 0.3309, 0.5162], ["Ga", 0.6702, 0.6682, 0.5163], ["Ga", 0.8333, 0.0007, 0.518], ["Ga", 0.6662, 0.166, 0.5172], ["Ga", 0.8347, 0.4994, 0.518], ["Ga", 0.9966, 0.8339, 0.5164], ["Ga", 0.0001, 0.3317, 0.5185], ["N", 0.0, 0.5, 0.5042], ["N", 0.1667, 0.8333, 0.5042], ["N", 0.0, 0.0, 0.5042], ["N", 0.1667, 0.3333, 0.5042], ["N", 0.3333, 0.6667, 0.5042], ["N", 0.3333, 0.1667, 0.5042], ["N", 0.5, 0.5, 0.5042], ["N", 0.6667, 0.8333, 0.5042], ["N", 0.5, 0.0, 0.5042], ["N", 0.6667, 0.3333, 0.5042], ["N", 0.8333, 0.6667, 0.5042], ["N", 0.8333, 0.1667, 0.5042], ["Ga", 0.0, 0.5, 0.4645], ["Ga", 0.1667, 0.8333, 0.4645], ["Ga", 0.0, 0.0, 0.4645], ["Ga", 0.1667, 0.3333, 0.4645], ["Ga", 0.3333, 0.6667, 0.4645], ["Ga", 0.3333, 0.1667, 0.4645], ["Ga", 0.5, 0.5, 0.4645], ["Ga", 0.6667, 0.8333, 0.4645], ["Ga", 0.5, 0.0, 0.4645], ["Ga", 0.6667, 0.3333, 0.4645], ["Ga", 0.8333, 0.6667, 0.4645], ["Ga", 0.8333, 0.1667, 0.4645], ["N", 0.1667, 0.6667, 0.4514], ["N", 0.3333, 1.0, 0.4514], ["N", 0.1667, 0.1667, 0.4514], ["N", 0.3333, 0.5, 0.4514], ["N", 0.5, 0.8333, 0.4514], ["N", 0.5, 0.3333, 0.4514], ["N", 0.6667, 0.6667, 0.4514], ["N", 0.8333, 1.0, 0.4514], ["N", 0.6667, 0.1667, 0.4514], ["N", 0.8333, 0.5, 0.4514], ["N", 0.0, 0.8333, 0.4514], ["N", 1.0, 0.3333, 0.4514], ["Ga", 0.1667, 0.6667, 0.4117], ["Ga", 0.3333, 1.0, 0.4117], ["Ga", 0.1667, 0.1667, 0.4117], ["Ga", 0.3333, 0.5, 0.4117], ["Ga", 0.5, 0.8333, 0.4117], ["Ga", 0.5, 0.3333, 0.4117], ["Ga", 0.6667, 0.6667, 0.4117], ["Ga", 0.8333, 1.0, 0.4117], ["Ga", 0.6667, 0.1667, 0.4117], ["Ga", 0.8333, 0.5, 0.4117], ["Ga", 0.0, 0.8333, 0.4117], ["Ga", 1.0, 0.3333, 0.4117], ["N", 0.0, 0.5, 0.3987], ["N", 0.1667, 0.8333, 0.3987], ["N", 0.0, 0.0, 0.3987], ["N", 0.1667, 0.3333, 0.3987], ["N", 0.3333, 0.6667, 0.3987], ["N", 0.3333, 0.1667, 0.3987], ["N", 0.5, 0.5, 0.3987], ["N", 0.6667, 0.8333, 0.3987], ["N", 0.5, 0.0, 0.3987], ["N", 0.6667, 0.3333, 0.3987], ["N", 0.8333, 0.6667, 0.3987], ["N", 0.8333, 0.1667, 0.3987], ["Ga", 0.0, 0.5, 0.3589], ["Ga", 0.1667, 0.8333, 0.3589], ["Ga", 0.0, 0.0, 0.3589], ["Ga", 0.1667, 0.3333, 0.3589], ["Ga", 0.3333, 0.6667, 0.3589], ["Ga", 0.3333, 0.1667, 0.3589], ["Ga", 0.5, 0.5, 0.3589], ["Ga", 0.6667, 0.8333, 0.3589], ["Ga", 0.5, 0.0, 0.3589], ["Ga", 0.6667, 0.3333, 0.3589], ["Ga", 0.8333, 0.6667, 0.3589], ["Ga", 0.8333, 0.1667, 0.3589], ["N", 0.1667, 0.6667, 0.3459], ["N", 0.3333, 1.0, 0.3459], ["N", 0.1667, 0.1667, 0.3459], ["N", 0.3333, 0.5, 0.3459], ["N", 0.5, 0.8333, 0.3459], ["N", 0.5, 0.3333, 0.3459], ["N", 0.6667, 0.6667, 0.3459], ["N", 0.8333, 1.0, 0.3459], ["N", 0.6667, 0.1667, 0.3459], ["N", 0.8333, 0.5, 0.3459], ["N", 0.0, 0.8333, 0.3459], ["N", 1.0, 0.3333, 0.3459], ["H", 0.3333, 1.0, 0.3252], ["H", 0.1667, 0.1667, 0.3252], ["H", 0.3333, 0.5, 0.3252], ["H", 0.5, 0.8333, 0.3252], ["H", 0.6667, 0.6667, 0.3252], ["H", 0.6667, 0.1667, 0.3252], ["H", 0.8333, 0.5, 0.3252], ["H", 0.0, 0.8333, 0.3252], ["H", 1.0, 0.3333, 0.3252], ["Ga", 0.0046, 0.4999, 0.0069], ["Ga", 0.1671, 0.8374, 0.9974], ["Ga", 0.0008, 0.9984, 0.001], ["Ga", 0.1846, 0.3275, 0.0011], ["Ga", 0.3307, 0.6631, 0.9983], ["Ga", 0.3324, 0.184, 0.0021], ["Ga", 0.4991, 0.4992, 0.0071], ["Ga", 0.6683, 0.8361, 0.9982], ["Ga", 0.5013, 0.0016, 0.9981], ["Ga", 0.6713, 0.3332, 0.9999], ["Ga", 0.8344, 0.6663, 0.9981], ["Ga", 0.8357, 0.1649, 0.997], ["N", 0.1697, 0.6715, 0.0125], ["N", 0.3347, 0.0096, 0.0107], ["N", 0.1616, 0.1603, 0.0166], ["N", 0.3342, 0.5023, 0.0146], ["N", 0.4973, 0.8311, 0.0117], ["N", 0.5068, 0.3362, 0.0145], ["N", 0.6679, 0.6678, 0.0124], ["N", 0.8335, 0.9999, 0.0126], ["N", 0.6709, 0.1665, 0.0124], ["N", 0.8369, 0.5005, 0.0133], ["N", 0.9989, 0.8299, 0.0126], ["N", 0.0107, 0.3328, 0.0106], ["Ga", 0.1693, 0.6698, 0.0531], ["Ga", 0.3337, 0.001, 0.0517], ["Ga", 0.1656, 0.1652, 0.0548], ["Ga", 0.332, 0.5008, 0.0541], ["Ga", 0.5002, 0.8334, 0.0518], ["Ga", 0.5009, 0.3321, 0.0543], ["Ga", 0.669, 0.6694, 0.053], ["Ga", 0.8333, 0.0001, 0.0522], ["Ga", 0.6671, 0.1658, 0.0521], ["Ga", 0.8321, 0.5004, 0.0534], ["Ga", 0.0004, 0.833, 0.0522], ["Ga", 0.0005, 0.3304, 0.0528], ["N", 0.0, 0.5, 0.0658], ["N", 0.1667, 0.8333, 0.0658], ["N", 0.0, 0.0, 0.0658], ["N", 0.1667, 0.3333, 0.0658], ["N", 0.3333, 0.6667, 0.0658], ["N", 0.3333, 0.1667, 0.0658], ["N", 0.5, 0.5, 0.0658], ["N", 0.6667, 0.8333, 0.0658], ["N", 0.5, 0.0, 0.0658], ["N", 0.6667, 0.3333, 0.0658], ["N", 0.8333, 0.6667, 0.0658], ["N", 0.8333, 0.1667, 0.0658], ["Ga", 0.0, 0.5, 0.1055], ["Ga", 0.1667, 0.8333, 0.1055], ["Ga", 0.0, 0.0, 0.1055], ["Ga", 0.1667, 0.3333, 0.1055], ["Ga", 0.3333, 0.6667, 0.1055], ["Ga", 0.3333, 0.1667, 0.1055], ["Ga", 0.5, 0.5, 0.1055], ["Ga", 0.6667, 0.8333, 0.1055], ["Ga", 0.5, 0.0, 0.1055], ["Ga", 0.6667, 0.3333, 0.1055], ["Ga", 0.8333, 0.6667, 0.1055], ["Ga", 0.8333, 0.1667, 0.1055], ["N", 0.1667, 0.6667, 0.1185], ["N", 0.3333, 1.0, 0.1185], ["N", 0.1667, 0.1667, 0.1185], ["N", 0.3333, 0.5, 0.1185], ["N", 0.5, 0.8333, 0.1185], ["N", 0.5, 0.3333, 0.1185], ["N", 0.6667, 0.6667, 0.1185], ["N", 0.8333, 1.0, 0.1185], ["N", 0.6667, 0.1667, 0.1185], ["N", 0.8333, 0.5, 0.1185], ["N", 0.0, 0.8333, 0.1185], ["N", 1.0, 0.3333, 0.1185], ["Ga", 0.1667, 0.6667, 0.1583], ["Ga", 0.3333, 1.0, 0.1583], ["Ga", 0.1667, 0.1667, 0.1583], ["Ga", 0.3333, 0.5, 0.1583], ["Ga", 0.5, 0.8333, 0.1583], ["Ga", 0.5, 0.3333, 0.1583], ["Ga", 0.6667, 0.6667, 0.1583], ["Ga", 0.8333, 1.0, 0.1583], ["Ga", 0.6667, 0.1667, 0.1583], ["Ga", 0.8333, 0.5, 0.1583], ["Ga", 0.0, 0.8333, 0.1583], ["Ga", 1.0, 0.3333, 0.1583], ["N", 0.0, 0.5, 0.1713], ["N", 0.1667, 0.8333, 0.1713], ["N", 0.0, 0.0, 0.1713], ["N", 0.1667, 0.3333, 0.1713], ["N", 0.3333, 0.6667, 0.1713], ["N", 0.3333, 0.1667, 0.1713], ["N", 0.5, 0.5, 0.1713], ["N", 0.6667, 0.8333, 0.1713], ["N", 0.5, 0.0, 0.1713], ["N", 0.6667, 0.3333, 0.1713], ["N", 0.8333, 0.6667, 0.1713], ["N", 0.8333, 0.1667, 0.1713], ["Ga", 0.0, 0.5, 0.211], ["Ga", 0.1667, 0.8333, 0.211], ["Ga", 0.0, 0.0, 0.211], ["Ga", 0.1667, 0.3333, 0.211], ["Ga", 0.3333, 0.6667, 0.211], ["Ga", 0.3333, 0.1667, 0.211], ["Ga", 0.5, 0.5, 0.211], ["Ga", 0.6667, 0.8333, 0.211], ["Ga", 0.5, 0.0, 0.211], ["Ga", 0.6667, 0.3333, 0.211], ["Ga", 0.8333, 0.6667, 0.211], ["Ga", 0.8333, 0.1667, 0.211], ["N", 0.1667, 0.6667, 0.224], ["N", 0.3333, 1.0, 0.224], ["N", 0.1667, 0.1667, 0.224], ["N", 0.3333, 0.5, 0.224], ["N", 0.5, 0.8333, 0.224], ["N", 0.5, 0.3333, 0.224], ["N", 0.6667, 0.6667, 0.224], ["N", 0.8333, 1.0, 0.224], ["N", 0.6667, 0.1667, 0.224], ["N", 0.8333, 0.5, 0.224], ["N", 0.0, 0.8333, 0.224], ["N", 1.0, 0.3333, 0.224], ["H", 0.3333, 1.0, 0.2448], ["H", 0.1667, 0.1667, 0.2448], ["H", 0.3333, 0.5, 0.2448], ["H", 0.5, 0.8333, 0.2448], ["H", 0.6667, 0.6667, 0.2448], ["H", 0.6667, 0.1667, 0.2448], ["H", 0.8333, 0.5, 0.2448], ["H", 0.0, 0.8333, 0.2448], ["H", 1.0, 0.3333, 0.2448], ["O", 0.6256, 0.5811, 0.8481], ["Ca", 0.3566, 0.2034, 0.8812], ["Ca", 0.9841, 0.6944, 0.9337], ["O", 0.5034, 0.8459, 0.8438], ["O", 0.3117, 0.338, 0.8549], ["O", 0.3684, 0.1573, 0.6074], ["O", 0.5525, 0.7417, 0.7168], ["O", 0.0425, 0.0336, 0.965], ["La", 0.9926, 0.3087, 0.7023], ["La", 0.6873, 0.0733, 0.7592], ["O", 0.187, 0.7783, 0.7239], ["La", 0.493, 0.7933, 0.9344], ["O", 0.1709, 0.639, 0.6635], ["La", 0.8642, 0.7871, 0.8755], ["La", 0.506, 0.7557, 0.804], ["La", 0.2261, 0.4106, 0.9321], ["O", 0.7342, 0.8247, 0.7878], ["La", 0.1965, 0.7591, 0.625], ["O", 0.7929, 0.5607, 0.903], ["O", 0.9242, 0.4769, 0.7064], ["O", 0.7748, 0.1683, 0.6067], ["Ca", 0.778, 0.6438, 0.8091], ["O", 0.8094, 0.6052, 0.7639], ["O", 0.2749, 0.1038, 0.7221], ["Ca", 0.8844, 0.1241, 0.6377], ["O", 0.5156, 0.0492, 0.7259], ["O", 0.4732, 0.2444, 0.9196], ["O", 0.9337, 0.6667, 0.8444], ["La", 0.3218, 0.9832, 0.7549], ["O", 0.504, 0.9936, 0.9612], ["Ca", 0.8489, 0.4565, 0.6298], ["O", 0.5001, 0.5104, 0.783], ["La", 0.563, 0.1289, 0.6317], ["O", 0.7038, 0.8384, 0.8997], ["O", 0.7111, 0.494, 0.6582], ["O", 0.7733, 0.2164, 0.6681], ["La", 0.4218, 0.5737, 0.8674], ["Ca", 0.1045, 0.5981, 0.838], ["O", 0.4677, 0.5638, 0.6523], ["O", 0.8379, 0.1071, 0.7239], ["O", 0.0312, 0.889, 0.9111], ["O", 0.3052, 0.303, 0.9731], ["Ca", 0.6659, 0.684, 0.7508], ["Ca", 0.8674, 0.3256, 0.8062], ["O", 0.6631, 0.3429, 0.9635], ["Ca", 0.5284, 0.7881, 0.6321], ["O", 0.4171, 0.2142, 0.6656], ["Ca", 0.0203, 0.7043, 0.6888], ["La", 0.6867, 0.9985, 0.8711], ["La", 0.3463, 0.3062, 0.7024], ["O", 0.8151, 0.6478, 0.9617], ["O", 0.1588, 0.4862, 0.7423], ["La", 0.7504, 0.4291, 0.8603], ["La", 0.2113, 0.434, 0.7869], ["O", 0.2194, 0.32, 0.6081], ["Ca", 0.5219, 0.411, 0.6323], ["Ca", 0.6309, 0.6203, 0.687], ["O", 0.3003, 0.5733, 0.8257], ["La", 0.8821, 0.0136, 0.9322], ["O", 0.3314, 0.6532, 0.6084], ["Ca", 0.4725, 0.3564, 0.8227], ["Ca", 0.8858, 0.0251, 0.8095], ["O", 0.164, 0.8385, 0.9604], ["La", 0.9887, 0.5611, 0.7522], ["La", 0.1911, 0.1175, 0.637], ["O", 0.0832, 0.223, 0.6626], ["O", 0.7353, 0.916, 0.6557], ["La", 0.6099, 0.3724, 0.7654], ["O", 0.8557, 0.7595, 0.6846], ["O", 0.6547, 0.3514, 0.6063], ["O", 0.9014, 0.9998, 0.8537], ["O", 0.7878, 0.3129, 0.7608], ["O", 0.1949, 0.4805, 0.8896], ["O", 0.9316, 0.3817, 0.8506], ["La", 0.2235, 0.0544, 0.939], ["O", 0.4648, 0.9291, 0.6637], ["O", 0.6788, 0.7737, 0.6054], ["La", 0.0561, 0.2662, 0.8674], ["O", 0.8587, 0.1663, 0.9005], ["O", 0.9902, 0.0026, 0.6099], ["O", 0.1433, 0.8935, 0.6547], ["O", 0.064, 0.5339, 0.7942], ["La", 0.6555, 0.9726, 0.6928], ["La", 0.6518, 0.1742, 0.933], ["O", 0.4331, 0.167, 0.7879], ["O", 0.4487, 0.547, 0.9172], ["O", 0.704, 0.4105, 0.8119], ["O", 0.679, 0.8408, 0.961], ["O", 0.0461, 0.5042, 0.6094], ["O", 0.5716, 0.4391, 0.7187], ["O", 0.4514, 0.9017, 0.7802], ["O", 0.9162, 0.6728, 0.6074], ["O", 0.4506, 0.9379, 0.6053], ["O", 0.0386, 0.2493, 0.8047], ["Ca", 0.3309, 0.991, 0.6883], ["O", 0.5372, 0.974, 0.9058], ["La", 0.849, 0.7933, 0.6391], ["La", 0.6167, 0.4885, 0.9351], ["La", 0.2253, 0.4677, 0.6428], ["O", 0.5222, 0.2184, 0.8528], ["O", 0.2448, 0.444, 0.6934], ["O", 0.8431, 0.1703, 0.9601], ["La", 0.3081, 0.6557, 0.7103], ["Ca", 0.6994, 0.3568, 0.6923], ["Ca", 0.5099, 0.0667, 0.8196], ["O", 0.3046, 0.6144, 0.9622], ["O", 0.1602, 0.196, 0.9107], ["O", 0.7182, 0.0898, 0.8077]]}, "structure_after_r2scan": {"lattice_angstrom": [[9.567, 5.524, 0.0], [-9.567, 5.524, 0.0], [0.0, 0.0, 49.226]], "sites_fractional": [["Ga", 0.0059, 0.4939, 0.5731], ["Ga", 0.1637, 0.8328, 0.5608], ["Ga", 0.9954, 0.005, 0.5721], ["Ga", 0.1783, 0.3331, 0.5725], ["Ga", 0.3354, 0.668, 0.5716], ["Ga", 0.334, 0.1594, 0.5704], ["Ga", 0.5026, 0.501, 0.5624], ["Ga", 0.6686, 0.8217, 0.5713], ["Ga", 0.4992, 0.9906, 0.5693], ["Ga", 0.6654, 0.3353, 0.5702], ["Ga", 0.8465, 0.6656, 0.5724], ["Ga", 0.8246, 0.1676, 0.572], ["N", 0.1664, 0.6647, 0.5571], ["N", 0.3351, 0.9959, 0.5552], ["N", 0.1681, 0.1632, 0.5578], ["N", 0.3352, 0.5032, 0.5565], ["N", 0.5039, 0.8261, 0.5568], ["N", 0.4957, 0.3295, 0.5562], ["N", 0.6776, 0.661, 0.5561], ["N", 0.8274, 0.9988, 0.5583], ["N", 0.6589, 0.1656, 0.5565], ["N", 0.84, 0.4969, 0.5579], ["N", 0.9987, 0.8392, 0.5566], ["N", 0.0051, 0.3279, 0.5589], ["Ga", 0.1662, 0.6634, 0.5169], ["Ga", 0.336, 0.0018, 0.516], ["Ga", 0.1663, 0.1662, 0.5182], ["Ga", 0.3312, 0.5, 0.5168], ["Ga", 0.5008, 0.8322, 0.5177], ["Ga", 0.4997, 0.3311, 0.5165], ["Ga", 0.6701, 0.6683, 0.5167], ["Ga", 0.8322, 0.0006, 0.5184], ["Ga", 0.6662, 0.1667, 0.5175], ["Ga", 0.8347, 0.4998, 0.5183], ["Ga", 0.9968, 0.8345, 0.5167], ["Ga", 0.0004, 0.332, 0.5188], ["N", 0.0, 0.5, 0.5042], ["N", 0.1667, 0.8333, 0.5042], ["N", 0.0, 0.0, 0.5042], ["N", 0.1667, 0.3333, 0.5042], ["N", 0.3333, 0.6667, 0.5042], ["N", 0.3333, 0.1667, 0.5042], ["N", 0.5, 0.5, 0.5042], ["N", 0.6667, 0.8333, 0.5042], ["N", 0.5, 0.0, 0.5042], ["N", 0.6667, 0.3333, 0.5042], ["N", 0.8333, 0.6667, 0.5042], ["N", 0.8333, 0.1667, 0.5042], ["Ga", 0.0, 0.5, 0.4645], ["Ga", 0.1667, 0.8333, 0.4645], ["Ga", 0.0, 0.0, 0.4645], ["Ga", 0.1667, 0.3333, 0.4645], ["Ga", 0.3333, 0.6667, 0.4645], ["Ga", 0.3333, 0.1667, 0.4645], ["Ga", 0.5, 0.5, 0.4645], ["Ga", 0.6667, 0.8333, 0.4645], ["Ga", 0.5, 0.0, 0.4645], ["Ga", 0.6667, 0.3333, 0.4645], ["Ga", 0.8333, 0.6667, 0.4645], ["Ga", 0.8333, 0.1667, 0.4645], ["N", 0.1667, 0.6667, 0.4514], ["N", 0.3333, 1.0, 0.4514], ["N", 0.1667, 0.1667, 0.4514], ["N", 0.3333, 0.5, 0.4514], ["N", 0.5, 0.8333, 0.4514], ["N", 0.5, 0.3333, 0.4514], ["N", 0.6667, 0.6667, 0.4514], ["N", 0.8333, 1.0, 0.4514], ["N", 0.6667, 0.1667, 0.4514], ["N", 0.8333, 0.5, 0.4514], ["N", 0.0, 0.8333, 0.4514], ["N", 1.0, 0.3333, 0.4514], ["Ga", 0.1667, 0.6667, 0.4117], ["Ga", 0.3333, 1.0, 0.4117], ["Ga", 0.1667, 0.1667, 0.4117], ["Ga", 0.3333, 0.5, 0.4117], ["Ga", 0.5, 0.8333, 0.4117], ["Ga", 0.5, 0.3333, 0.4117], ["Ga", 0.6667, 0.6667, 0.4117], ["Ga", 0.8333, 1.0, 0.4117], ["Ga", 0.6667, 0.1667, 0.4117], ["Ga", 0.8333, 0.5, 0.4117], ["Ga", 0.0, 0.8333, 0.4117], ["Ga", 1.0, 0.3333, 0.4117], ["N", 0.0, 0.5, 0.3987], ["N", 0.1667, 0.8333, 0.3987], ["N", 0.0, 0.0, 0.3987], ["N", 0.1667, 0.3333, 0.3987], ["N", 0.3333, 0.6667, 0.3987], ["N", 0.3333, 0.1667, 0.3987], ["N", 0.5, 0.5, 0.3987], ["N", 0.6667, 0.8333, 0.3987], ["N", 0.5, 0.0, 0.3987], ["N", 0.6667, 0.3333, 0.3987], ["N", 0.8333, 0.6667, 0.3987], ["N", 0.8333, 0.1667, 0.3987], ["Ga", 0.0, 0.5, 0.3589], ["Ga", 0.1667, 0.8333, 0.3589], ["Ga", 0.0, 0.0, 0.3589], ["Ga", 0.1667, 0.3333, 0.3589], ["Ga", 0.3333, 0.6667, 0.3589], ["Ga", 0.3333, 0.1667, 0.3589], ["Ga", 0.5, 0.5, 0.3589], ["Ga", 0.6667, 0.8333, 0.3589], ["Ga", 0.5, 0.0, 0.3589], ["Ga", 0.6667, 0.3333, 0.3589], ["Ga", 0.8333, 0.6667, 0.3589], ["Ga", 0.8333, 0.1667, 0.3589], ["N", 0.1667, 0.6667, 0.3459], ["N", 0.3333, 1.0, 0.3459], ["N", 0.1667, 0.1667, 0.3459], ["N", 0.3333, 0.5, 0.3459], ["N", 0.5, 0.8333, 0.3459], ["N", 0.5, 0.3333, 0.3459], ["N", 0.6667, 0.6667, 0.3459], ["N", 0.8333, 1.0, 0.3459], ["N", 0.6667, 0.1667, 0.3459], ["N", 0.8333, 0.5, 0.3459], ["N", 0.0, 0.8333, 0.3459], ["N", 1.0, 0.3333, 0.3459], ["H", 0.3333, 1.0, 0.3252], ["H", 0.1667, 0.1667, 0.3252], ["H", 0.3333, 0.5, 0.3252], ["H", 0.5, 0.8333, 0.3252], ["H", 0.6667, 0.6667, 0.3252], ["H", 0.6667, 0.1667, 0.3252], ["H", 0.8333, 0.5, 0.3252], ["H", 0.0, 0.8333, 0.3252], ["H", 1.0, 0.3333, 0.3252], ["Ga", 0.003, 0.5024, 0.0065], ["Ga", 0.1621, 0.8381, 0.9967], ["Ga", 1.0, 0.0022, 0.0002], ["Ga", 0.1845, 0.3347, 0.002], ["Ga", 0.3303, 0.6677, 0.9989], ["Ga", 0.3356, 0.184, 0.0032], ["Ga", 0.4831, 0.4876, 0.0025], ["Ga", 0.6661, 0.8362, 0.9978], ["Ga", 0.5002, 0.0043, 0.9981], ["Ga", 0.6672, 0.3354, 0.9998], ["Ga", 0.8281, 0.6662, 0.9977], ["Ga", 0.8331, 0.1677, 0.9972], ["N", 0.167, 0.6745, 0.0125], ["N", 0.3313, 0.0076, 0.0109], ["N", 0.1639, 0.1648, 0.0158], ["N", 0.3317, 0.508, 0.0156], ["N", 0.4975, 0.8354, 0.012], ["N", 0.5057, 0.337, 0.0156], ["N", 0.6575, 0.6621, 0.0113], ["N", 0.8326, 0.0022, 0.0124], ["N", 0.6691, 0.1694, 0.0125], ["N", 0.8351, 0.5018, 0.013], ["N", 0.9948, 0.832, 0.0123], ["N", 0.0085, 0.3349, 0.0111], ["Ga", 0.1692, 0.6702, 0.0527], ["Ga", 0.3332, 0.0005, 0.0516], ["Ga", 0.1656, 0.1655, 0.0543], ["Ga", 0.3334, 0.5018, 0.054], ["Ga", 0.5004, 0.8338, 0.0516], ["Ga", 0.5012, 0.3338, 0.0542], ["Ga", 0.6656, 0.6669, 0.0516], ["Ga", 0.8329, 0.0001, 0.0519], ["Ga", 0.6668, 0.1664, 0.0519], ["Ga", 0.8316, 0.5006, 0.053], ["Ga", 0.9995, 0.833, 0.0517], ["Ga", 0.0004, 0.331, 0.0526], ["N", 0.0, 0.5, 0.0658], ["N", 0.1667, 0.8333, 0.0658], ["N", 0.0, 0.0, 0.0658], ["N", 0.1667, 0.3333, 0.0658], ["N", 0.3333, 0.6667, 0.0658], ["N", 0.3333, 0.1667, 0.0658], ["N", 0.5, 0.5, 0.0658], ["N", 0.6667, 0.8333, 0.0658], ["N", 0.5, 0.0, 0.0658], ["N", 0.6667, 0.3333, 0.0658], ["N", 0.8333, 0.6667, 0.0658], ["N", 0.8333, 0.1667, 0.0658], ["Ga", 0.0, 0.5, 0.1055], ["Ga", 0.1667, 0.8333, 0.1055], ["Ga", 0.0, 0.0, 0.1055], ["Ga", 0.1667, 0.3333, 0.1055], ["Ga", 0.3333, 0.6667, 0.1055], ["Ga", 0.3333, 0.1667, 0.1055], ["Ga", 0.5, 0.5, 0.1055], ["Ga", 0.6667, 0.8333, 0.1055], ["Ga", 0.5, 0.0, 0.1055], ["Ga", 0.6667, 0.3333, 0.1055], ["Ga", 0.8333, 0.6667, 0.1055], ["Ga", 0.8333, 0.1667, 0.1055], ["N", 0.1667, 0.6667, 0.1185], ["N", 0.3333, 1.0, 0.1185], ["N", 0.1667, 0.1667, 0.1185], ["N", 0.3333, 0.5, 0.1185], ["N", 0.5, 0.8333, 0.1185], ["N", 0.5, 0.3333, 0.1185], ["N", 0.6667, 0.6667, 0.1185], ["N", 0.8333, 1.0, 0.1185], ["N", 0.6667, 0.1667, 0.1185], ["N", 0.8333, 0.5, 0.1185], ["N", 0.0, 0.8333, 0.1185], ["N", 1.0, 0.3333, 0.1185], ["Ga", 0.1667, 0.6667, 0.1583], ["Ga", 0.3333, 1.0, 0.1583], ["Ga", 0.1667, 0.1667, 0.1583], ["Ga", 0.3333, 0.5, 0.1583], ["Ga", 0.5, 0.8333, 0.1583], ["Ga", 0.5, 0.3333, 0.1583], ["Ga", 0.6667, 0.6667, 0.1583], ["Ga", 0.8333, 1.0, 0.1583], ["Ga", 0.6667, 0.1667, 0.1583], ["Ga", 0.8333, 0.5, 0.1583], ["Ga", 0.0, 0.8333, 0.1583], ["Ga", 1.0, 0.3333, 0.1583], ["N", 0.0, 0.5, 0.1713], ["N", 0.1667, 0.8333, 0.1713], ["N", 0.0, 0.0, 0.1713], ["N", 0.1667, 0.3333, 0.1713], ["N", 0.3333, 0.6667, 0.1713], ["N", 0.3333, 0.1667, 0.1713], ["N", 0.5, 0.5, 0.1713], ["N", 0.6667, 0.8333, 0.1713], ["N", 0.5, 0.0, 0.1713], ["N", 0.6667, 0.3333, 0.1713], ["N", 0.8333, 0.6667, 0.1713], ["N", 0.8333, 0.1667, 0.1713], ["Ga", 0.0, 0.5, 0.211], ["Ga", 0.1667, 0.8333, 0.211], ["Ga", 0.0, 0.0, 0.211], ["Ga", 0.1667, 0.3333, 0.211], ["Ga", 0.3333, 0.6667, 0.211], ["Ga", 0.3333, 0.1667, 0.211], ["Ga", 0.5, 0.5, 0.211], ["Ga", 0.6667, 0.8333, 0.211], ["Ga", 0.5, 0.0, 0.211], ["Ga", 0.6667, 0.3333, 0.211], ["Ga", 0.8333, 0.6667, 0.211], ["Ga", 0.8333, 0.1667, 0.211], ["N", 0.1667, 0.6667, 0.224], ["N", 0.3333, 1.0, 0.224], ["N", 0.1667, 0.1667, 0.224], ["N", 0.3333, 0.5, 0.224], ["N", 0.5, 0.8333, 0.224], ["N", 0.5, 0.3333, 0.224], ["N", 0.6667, 0.6667, 0.224], ["N", 0.8333, 1.0, 0.224], ["N", 0.6667, 0.1667, 0.224], ["N", 0.8333, 0.5, 0.224], ["N", 0.0, 0.8333, 0.224], ["N", 1.0, 0.3333, 0.224], ["H", 0.3333, 1.0, 0.2448], ["H", 0.1667, 0.1667, 0.2448], ["H", 0.3333, 0.5, 0.2448], ["H", 0.5, 0.8333, 0.2448], ["H", 0.6667, 0.6667, 0.2448], ["H", 0.6667, 0.1667, 0.2448], ["H", 0.8333, 0.5, 0.2448], ["H", 0.0, 0.8333, 0.2448], ["H", 1.0, 0.3333, 0.2448], ["O", 0.576, 0.5689, 0.8485], ["Ca", 0.3253, 0.2399, 0.8819], ["Ca", 0.969, 0.7014, 0.9315], ["O", 0.5056, 0.8219, 0.8485], ["O", 0.2594, 0.3539, 0.8533], ["O", 0.344, 0.1234, 0.6063], ["O", 0.5189, 0.7647, 0.7156], ["O", 0.0455, 0.0499, 0.9648], ["La", 0.9569, 0.3364, 0.7056], ["La", 0.6472, 0.0803, 0.7597], ["O", 0.1449, 0.7949, 0.7256], ["La", 0.492, 0.8091, 0.9341], ["O", 0.1506, 0.6619, 0.664], ["La", 0.8441, 0.8105, 0.8757], ["La", 0.4685, 0.7812, 0.8049], ["La", 0.2079, 0.4275, 0.9318], ["O", 0.6909, 0.8574, 0.7851], ["La", 0.217, 0.8081, 0.6287], ["O", 0.7732, 0.5848, 0.9021], ["O", 0.8877, 0.5008, 0.7062], ["O", 0.7776, 0.1851, 0.6066], ["Ca", 0.7227, 0.6475, 0.8094], ["O", 0.7579, 0.6189, 0.7644], ["O", 0.2784, 0.1529, 0.7208], ["Ca", 0.8707, 0.1378, 0.6401], ["O", 0.4739, 0.0409, 0.7247], ["O", 0.4844, 0.2784, 0.9151], ["O", 0.8874, 0.6894, 0.8419], ["La", 0.283, 0.0035, 0.7539], ["O", 0.4994, 0.0035, 0.9614], ["Ca", 0.8463, 0.4829, 0.6293], ["O", 0.4527, 0.5424, 0.7837], ["La", 0.5604, 0.1493, 0.6308], ["O", 0.6967, 0.8694, 0.9018], ["O", 0.7136, 0.5445, 0.6556], ["O", 0.7478, 0.2362, 0.6677], ["La", 0.386, 0.5919, 0.8672], ["Ca", 0.0515, 0.6215, 0.8366], ["O", 0.4388, 0.5712, 0.6552], ["O", 0.8007, 0.1232, 0.724], ["O", 0.0242, 0.9012, 0.9097], ["O", 0.3343, 0.3426, 0.9756], ["Ca", 0.6178, 0.7013, 0.7511], ["Ca", 0.82, 0.3427, 0.806], ["O", 0.6416, 0.3459, 0.9641], ["Ca", 0.517, 0.7958, 0.6314], ["O", 0.4206, 0.2502, 0.6632], ["Ca", 0.9981, 0.7293, 0.6886], ["La", 0.6635, 0.0194, 0.8709], ["La", 0.3243, 0.3447, 0.6976], ["O", 0.8092, 0.6478, 0.9616], ["O", 0.1106, 0.5036, 0.7427], ["La", 0.6928, 0.4387, 0.8612], ["La", 0.1658, 0.4591, 0.788], ["O", 0.2489, 0.3484, 0.6072], ["Ca", 0.5191, 0.4532, 0.631], ["Ca", 0.6183, 0.6631, 0.6869], ["O", 0.2523, 0.604, 0.8257], ["La", 0.8827, 0.0422, 0.9311], ["O", 0.3179, 0.666, 0.6083], ["Ca", 0.418, 0.3724, 0.8211], ["Ca", 0.8484, 0.0456, 0.81], ["O", 0.1515, 0.8415, 0.9598], ["La", 0.9457, 0.5878, 0.7522], ["La", 0.1887, 0.1408, 0.6352], ["O", 0.0824, 0.2454, 0.6597], ["O", 0.7117, 0.9269, 0.6556], ["La", 0.5639, 0.3868, 0.7626], ["O", 0.8447, 0.7962, 0.6853], ["O", 0.644, 0.3677, 0.6061], ["O", 0.8755, 0.0236, 0.8538], ["O", 0.7362, 0.3196, 0.76], ["O", 0.1615, 0.4959, 0.8919], ["O", 0.8854, 0.4052, 0.8503], ["La", 0.2127, 0.0527, 0.9369], ["O", 0.4293, 0.9429, 0.6615], ["O", 0.6571, 0.7554, 0.6059], ["La", 0.0199, 0.2977, 0.8641], ["O", 0.8347, 0.1875, 0.9013], ["O", 0.9811, 0.0201, 0.6093], ["O", 0.1286, 0.9185, 0.6556], ["O", 0.0119, 0.5516, 0.7938], ["La", 0.6254, 0.9896, 0.6924], ["La", 0.6408, 0.1882, 0.9325], ["O", 0.3807, 0.1922, 0.7853], ["O", 0.429, 0.5576, 0.9157], ["O", 0.6472, 0.4097, 0.81], ["O", 0.678, 0.8528, 0.961], ["O", 0.0311, 0.4946, 0.6097], ["O", 0.5463, 0.4745, 0.7161], ["O", 0.4087, 0.9332, 0.7825], ["O", 0.9184, 0.6915, 0.6072], ["O", 0.4692, 0.9514, 0.6055], ["O", 0.9962, 0.2733, 0.8082], ["Ca", 0.3228, 0.0312, 0.6884], ["O", 0.5123, 0.9864, 0.9059], ["La", 0.8452, 0.8107, 0.6396], ["La", 0.5999, 0.5007, 0.935], ["La", 0.1984, 0.4816, 0.6416], ["O", 0.4685, 0.2349, 0.8515], ["O", 0.2009, 0.4636, 0.6942], ["O", 0.8413, 0.1885, 0.9606], ["La", 0.2715, 0.6788, 0.7103], ["Ca", 0.6697, 0.3894, 0.6892], ["Ca", 0.4805, 0.12, 0.816], ["O", 0.3043, 0.6267, 0.9628], ["O", 0.1494, 0.2077, 0.9141], ["O", 0.6761, 0.1033, 0.8103]]}, "definitions": "The barrier for holes is the channel's valence edge less the insulator's, and that for electrons is the insulator's conduction edge less the channel's. By our own rule, the glass's valence edge passes over one filled level for every 20 anions, which in oxides usually puts it 0.2 to 0.7 eV under the highest, and with nitrogen can put it further. Its conduction edge passes over up to as many empty levels that are spread over fewer than ten atoms.", "run_times": ["r²SCAN and HSE06 on the channel's crystal (4 atoms): 11 s on 16 vCPUs (Intel Xeon).", "melt, quench and vibrations of the glass with PET-MAD, 6 runs (99 atoms): 762 to 4,415 s each on 4 vCPUs (AMD EPYC, Intel Xeon).", "r²SCAN relaxation of the glass in the DFT code, 6 runs (99 atoms): 246 to 858 s each on 16 vCPUs (AMD EPYC, Intel Xeon).", "levels of the glass in the DFT code, once with HSE06 and twice with dielectric-dependent PBE0, 6 runs (99 atoms): 327 to 1,084 s each on 16 vCPUs (AMD EPYC, Intel Xeon).", "melt and quench of the insulator on the channel with PET-MAD, 10 runs (276 atoms): 715 to 1,442 s each on 16 vCPUs (AMD EPYC, Intel Xeon).", "r²SCAN relaxation of the stack in the DFT code, 10 runs (366 atoms): 566 to 914 s each on 16 vCPUs (AMD EPYC, Intel Xeon)."]}